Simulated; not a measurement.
{"formula": "Hf3NiPt2Zn3", "space_group": "P-62m", "property": "orbital make-up of the electronic states", "method": {"name": "r²SCAN, with Löwdin's projections of the states", "program": "our DFT code", "known_error": "In our tests on 61 crystals, our DFT code and VASP agreed within 0.05 eV on a centre and 1 point on a share nine times in ten, but another choice of orbitals often changes a share by 10 to 60% of itself, and typically moves a centre by 0.1 eV, or by 0.3 for an early metal's d and 0.7 for a metal's p."}, "notes": ["Our DFT code projects the states on free atoms' orbitals, made orthogonal by Löwdin's method, and our own script averages over energy, so counts and shares are approximate.", "A shell's centre is the mean energy of the middle 80% of its filled states, over all its element's atoms, and its marks are the means around their 10% and 90% points. Its count includes its share of the bonds, so a formally empty shell has one too.", "In our tests against measurement (in arXiv:1505.05245 and arXiv:2007.11150), r²SCAN put the d states of Zn and Cd 1.6 to 3.2 eV too high.", "Energies are from the Fermi level, and states are counted down to −12 eV, or −17 for Hf 5d and Zn 3d. A shell may have gaps between its marks, so its centre is a mean and needn't be a level. Weight in a distant band can pull a mark far out, and the centre too.", "Densities of states are of both spins, and are converged to about 5%, except beside narrow peaks and in dips. Those at the Fermi level are averaged over about 0.1 eV, so beside a steep edge they take in its tail.", "The rest of the states lies in shells that aren't named, such as most elements' outer s, or in no orbital, as between the atoms. Most metals' empty p shells aren't projected on, so their neighbours' counts and shares take in part of that weight.", "These states are calculated without spin–orbit coupling, which would split Hf 5d and Pt 5d."], "structure": {"cell": {"a": 7.055, "c": 3.427}, "sites": [["Hf", "3f", 0.3936, 0, 0], ["Ni", "1a", 0, 0, 0], ["Pt", "2d", "1/3", "2/3", 0.5], ["Zn", "3g", 0.7492, 0, 0.5]], "relaxed_in": "r²SCAN", "starting_structure": "a calculated one from the Open Quantum Materials Database"}, "values": {"filled_shells": {"Hf 5d": {"electrons_per_atom": 3.2, "centre_eV": -2.78, "lower_mark_eV": -6.1, "upper_mark_eV": -0.3}, "Ni 3d": {"electrons_per_atom": 9.0, "centre_eV": -1.89, "lower_mark_eV": -2.9, "upper_mark_eV": -1.0}, "Pt 5d": {"electrons_per_atom": 8.9, "centre_eV": -4.31, "lower_mark_eV": -5.7, "upper_mark_eV": -2.7}, "Zn 3d": {"electrons_per_atom": 9.9, "centre_eV": -7.29, "lower_mark_eV": -7.5, "upper_mark_eV": -6.8}}, "states_at_the_fermi_level_per_eV_per_atom": 0.56, "mean_states_per_eV_per_atom_in_ranges_from_the_fermi_level": {"−1.5 to 0 eV": 0.58, "−0.3 to 0 eV": 0.62, "0 to 0.3 eV": 0.59, "0 to 1.5 eV": 0.45}, "shares_at_the_fermi_level_percent": {"Hf 5d": 54, "Ni 3d": 9, "Pt 5d": 6, "Zn 3d": 1, "the rest": 30}, "states_at_the_fermi_level_per_eV_per_atom_of_its_element": {"Hf 5d": 0.91, "Ni 3d": 0.43, "Pt 5d": 0.15, "Zn 3d": 0.013}}, "ground_state": {"method": "r²SCAN", "program": "our DFT code", "energy_above_hull_meV_per_atom": 23, "magnetic_order": "none"}, "notes_on_the_results": {"notes": ["Within 1.5 eV of the Fermi level the density of states, per eV and atom and averaged over about 0.1 eV, is highest (0.76) at −0.65 eV. It stays above half of that from −1.38 to +0.42 eV. Within 1.5 eV of the Fermi level it is lowest (0.22) at +0.60 eV."]}, "run_times": {"this_property": ["Our DFT code, r²SCAN single point with density of states (9 atoms, 360 k-points, 2,299-point k-mesh for the density of states): 56 s on 16 vCPUs (Intel Xeon)."]}}